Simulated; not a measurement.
{"formula": "La3C2I3", "space_group": "C222_1", "property": "electric field gradients and quadrupole couplings", "method": {"name": "r²SCAN+rVV10", "program": "dft", "known_error": "In our tests on 74 crystals, 83 quadrupole couplings of various elements lay typically 10% from the measured ones, and within 25% four times in five, though small ones can be far off."}, "notes": ["The gradients are for atoms at rest. Vzz is the tensor's principal value of largest size. A coupling is the size of eQVzz/h, for the isotope's tabulated quadrupole moment Q (Stone, IAEA, INDC(NDS)-0833, 2021). A site's number counts its element's sites in the structure's order.", "Spin–orbit coupling is left out, which can move the gradients at and beside I. In our tests it moved some heavy elements' by next to nothing, and Bi's in Bi₂Se₃ by over half."], "caution": "Some of these results are doubtful; see the notes after them.", "values": {"sites": {"La1": {"Vzz_1e21_V_per_m2": 13.2, "asymmetry": 0.44, "isotope": "139La", "quadrupole_coupling_size_MHz": 65.7, "highest_NQR_line_MHz": 13.8}, "La2": {"Vzz_1e21_V_per_m2": 11.7, "asymmetry": 0.02, "isotope": "139La", "quadrupole_coupling_size_MHz": 58.5, "highest_NQR_line_MHz": 12.5}, "La3": {"Vzz_1e21_V_per_m2": -7.94, "asymmetry": 0.75, "isotope": "139La", "quadrupole_coupling_size_MHz": 39.5, "highest_NQR_line_MHz": 7.96}, "La4": {"Vzz_1e21_V_per_m2": -5.77, "asymmetry": 0.77, "isotope": "139La", "quadrupole_coupling_size_MHz": 28.7, "highest_NQR_line_MHz": 5.77}, "La5": {"Vzz_1e21_V_per_m2": -5.64, "asymmetry": 0.97, "isotope": "139La", "quadrupole_coupling_size_MHz": 28.1, "highest_NQR_line_MHz": 5.41}, "La6": {"Vzz_1e21_V_per_m2": -6.57, "asymmetry": 0.64, "isotope": "139La", "quadrupole_coupling_size_MHz": 32.7, "highest_NQR_line_MHz": 6.7}, "La7": {"Vzz_1e21_V_per_m2": -14.1, "asymmetry": 0.81, "isotope": "139La", "quadrupole_coupling_size_MHz": 70.4, "highest_NQR_line_MHz": 14.0}, "C1": {"Vzz_1e21_V_per_m2": -2.92, "asymmetry": 0.7}, "C2": {"Vzz_1e21_V_per_m2": -3.17, "asymmetry": 0.27}, "C3": {"Vzz_1e21_V_per_m2": -2.97, "asymmetry": 0.62}, "C4": {"Vzz_1e21_V_per_m2": -3.12, "asymmetry": 0.2}, "I1": {"Vzz_1e21_V_per_m2": 8.83, "asymmetry": 0.4, "Vzz_axis": "towards a neighbouring La", "isotope": "127I", "quadrupole_coupling_size_MHz": 147, "highest_NQR_line_MHz": 42.8}, "I2": {"Vzz_1e21_V_per_m2": -7.83, "asymmetry": 0.64, "Vzz_axis": "at 54° to its shortest bond (to La)", "isotope": "127I", "quadrupole_coupling_size_MHz": 130, "highest_NQR_line_MHz": 36.6}, "I3": {"Vzz_1e21_V_per_m2": 7.19, "asymmetry": 0.45, "Vzz_axis": "towards a neighbouring La", "isotope": "127I", "quadrupole_coupling_size_MHz": 120, "highest_NQR_line_MHz": 34.6}, "I4": {"Vzz_1e21_V_per_m2": 9.01, "asymmetry": 0.32, "Vzz_axis": "towards a neighbouring La", "isotope": "127I", "quadrupole_coupling_size_MHz": 150, "highest_NQR_line_MHz": 44.1}, "I5": {"Vzz_1e21_V_per_m2": -9.62, "asymmetry": 0.67, "Vzz_axis": "at 59° to its shortest bond (to La)", "isotope": "127I", "quadrupole_coupling_size_MHz": 160, "highest_NQR_line_MHz": 44.8}, "I6": {"Vzz_1e21_V_per_m2": 8.84, "asymmetry": 0.43, "Vzz_axis": "towards a neighbouring La", "isotope": "127I", "quadrupole_coupling_size_MHz": 147, "highest_NQR_line_MHz": 42.6}}}, "structure": {"cell": {"a": 12.051, "b": 17.75, "c": 17.735}, "sites": [["La", "4b", 0, 0.1293, 0.25], ["La", "4b", 0, 0.3314, 0.25], ["La", "8c", 0.0252, 0.3691, -0.0001], ["La", "8c", 0.0303, 0.1453, 0.4797], ["La", "8c", 0.2196, 0.2705, 0.1039], ["La", "8c", 0.223, 0.2525, 0.3806], ["La", "8c", 0.2455, 0.4855, 0.8998], ["C", "8c", 0.0023, 0.2216, 0.3498], ["C", "8c", 0.0029, 0.278, 0.0958], ["C", "8c", 0.2458, 0.4016, 0.0238], ["C", "8c", 0.2473, 0.1563, 0.4711], ["I", "8c", 0.0026, 0.2426, 0.6344], ["I", "8c", 0.0118, 0.0099, 0.8803], ["I", "8c", 0.0179, 0.4967, 0.3662], ["I", "8c", 0.2291, 0.3686, 0.7423], ["I", "8c", 0.2421, 0.1127, 0.7464], ["I", "8c", 0.247, 0.1148, 0.0065]], "relaxed_in": "r²SCAN+rVV10", "starting_structure": "a calculated one from the Materials Project"}, "ground_state": {"method": "r²SCAN+rVV10", "program": "dft", "energy_above_hull_meV_per_atom": 0, "magnetic_order": "none"}, "notes_on_the_results": {"notes": ["By Löwdin's projections, I4's p orbital along the axis of Vzz holds 1.73 electrons, and the two across it 1.78 each on average; I5's p orbital along the axis of Vzz holds 1.80 electrons, and the two across it 1.73 each on average; I6's p orbital along the axis of Vzz holds 1.71 electrons, and the two across it 1.77 each on average. These counts move charge from anions to cations, so they compare only between sites with like neighbours, and to about 0.03 electron. In our tests an imbalance of under 0.2 electron followed the gradient poorly.", "Where the asymmetry is near 1, Vzz's sign and axis say little.", "The remaining notes are on the crystal's structure and ground state.", "The ground state's band edges weren't searched for again with spin–orbit coupling, so its gap with that may be too wide.", "In r²SCAN+rVV10, a gap as narrow as this crystal's is often half the real one, or less."]}, "run_times": {"this_property": ["r²SCAN+rVV10 single point with electric field gradients, 2 runs (64 atoms): 4.3 min (48 k-points) and 4.5 min (32 k-points) on 16 vCPUs (Intel Xeon).", "r²SCAN+rVV10 single point (64 atoms, 48 k-points): 8.3 min on 16 vCPUs (AMD EPYC).", "Together these used 4.6 vCPU-hours."]}}